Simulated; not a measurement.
{"formula": "Rb3CuNi2F9", "space_group": "C2/m", "property": "refractive index and optical absorption", "method": {"name": "r²SCAN+U by independent particles, moved to HSE06's gap, without excitons, local fields, phonons or spin–orbit coupling", "program": "dft", "known_error": "We have no test on magnets, and in our tests on 54 other crystals with direct gaps over 1.2 eV, it missed the refractive index measured below the gap by 3% on average."}, "notes": ["The onsets share the error of HSE06's gap. In our tests on 44 magnetic insulators of 3d metals, HSE06 missed the measured gap, mostly an edge of absorption, by 0.7 eV on average, and was usually too wide.", "The remaining notes are on the crystal's structure and ground state.", "r²SCAN+U can choose the wrong magnetic order, or give one to a crystal that really has none."], "caution": "Some of these results are doubtful; see the notes after them.", "structure": {"cell": {"a": 10.179, "b": 5.683, "c": 7.091, "beta": 92.74}, "sites": [["Rb", "2a", 0, 0, 0], ["Rb", "4i", 0.3301, 0, 0.6665], ["Cu", "2c", 0, 0, 0.5], ["Ni", "4i", 0.3372, 0, 0.1649], ["F", "2b", 0, 0.5, 0], ["F", "4e", 0.25, 0.25, 0], ["F", "4i", 0.1837, 0, 0.3237], ["F", "8j", 0.0762, 0.2435, 0.6647]], "relaxed_in": "r²SCAN+U (U = 2.4 eV on Ni)", "starting_structure": "a calculated one from the Alexandria database"}, "values": {"refractive_index_at_long_wavelengths": 1.53, "electronic_permittivity": 2.33, "refractive_index_at_589_nm": 1.54, "refractive_index_at_589_nm_by_polarisation": {"at 35° from a": 1.51, "along b": 1.55, "at 38° from c": 1.55}, "birefringence_at_long_wavelengths": 0.034, "birefringence_at_589_nm": 0.038, "abbe_number": 66, "onset_of_direct_absorption_at_1_per_μm_eV": 4.86, "onset_above_band_gap_eV": 0.53, "onset_of_direct_absorption_at_10_per_μm_eV": 6.21, "direct_absorption_at_589_nm_per_μm": 0, "efficiency_of_an_ideal_solar_cell_0.5_μm_thick_by_direct_absorption_percent": 0.0}, "ground_state": {"method": "r²SCAN+U", "program": "dft", "energy_above_hull_meV_per_atom": 13, "magnetic_order": "antiferromagnetic"}, "notes_on_the_results": {"notes": ["Every transition is moved up by 3.03 eV, which makes the least direct gap 4.36 eV, as in HSE06. The band gap in HSE06 is 4.33 eV, and without phonons nothing is absorbed between the two.", "The transition across r²SCAN+U's least direct gap is forbidden or nearly so: its Kane energy 2|p|²/m is under 0.01 eV. No transition at that point up to 3.0 eV higher has a mean Kane energy of 1 eV.", "Direct absorption that is under 1 per μm, but can still matter in a thick piece, begins at the least direct gap of 4.36 eV.", "Some polarisation reaches 1 per μm at 4.84 eV, and at 5.83 eV all of them do, a spread of 0.99 eV. The first polarisation lies at 39° from a and the last at 18° from a, 57° apart. In between, the strongest absorption falls back to 0.08 per μm, at 5.44 eV.", "Up to 11 eV, the mean ε₂, smoothed by 0.1 eV, has 6 peaks, of which the lowest in energy and the most prominent are 0.31 at 5.1 eV, 1.3 at 6.4 eV, 0.59 at 7.0 eV and 0.82 at 9.0 eV.", "The shift exceeds the gap that it corrects, so the strength of the absorption near the edge is uncertain. Where that absorption is strong, the index is uncertain too, even at long wavelengths. In a magnet one shift for all transitions is crude, and those within an ion's own shell, which colour many such crystals, are missing.", "The remaining notes are on the crystal's structure and ground state.", "The crystal's relaxation began in space group P-3m1 with 15 atoms in the primitive cell, and didn't keep that symmetry.", "The crystal has moments on Cu, which has no U, and in our tests on such compounds the gap in r²SCAN+U was typically a third of HSE06's."]}, "run_times": {"this_property": ["HSE06 single point with band energies (30 atoms, 18 k-points, bands at 7 k-points, spin-polarised): 61 s on 16 vCPUs (Intel Xeon).", "r²SCAN+U single point with independent-particle optics (30 atoms, 144 k-points, 254 bands, k·p interpolation between the k-points, spin-polarised): 3.6 min on 16 vCPUs (AMD EPYC).", "r²SCAN+U single point with independent-particle optics (30 atoms, 144 k-points, 1 k-point for the optics, 59 empty bands, spin-polarised): 3.2 min on 16 vCPUs (Intel Xeon).", "Together these used 2.1 vCPU-hours."]}}